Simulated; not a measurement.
{"formula": "CaPd2Zn3", "space_group": "P6/mmm", "property": "relaxed structure and formation energy", "method": {"name": "r²SCAN", "program": "dft", "known_error": "On alloys and other crystals with few anions or none in our tests, it missed measured formation enthalpies by 0.05 eV per atom and volumes by 1.5% on average. Its competing phases and elements may have used one too. Put on one zero, their energies agreed within 0.13 meV per atom in nine of ten, but about one magnetic run in fifty ended in another state."}, "notes": ["A learned potential took the relaxation's first steps, and DFT finished it. No distortion of lower symmetry was looked for, except any that an order of spins or orbitals brings, so the crystal may be unstable against one.", "The hull is built from a list of measured and predicted phases of these elements, in the same method. Most of those were relaxed by a learned potential and then loosely by DFT, which in a few left the potential's cell as it was.", "In our tests the cohesive energies of 22 transition metals missed by 0.4 eV per atom on average, and a compound carries its elements' errors in proportion.", "The states at the Fermi level are averaged over about 0.1 eV."], "values": {"formation_energy_eV_per_atom": -0.6, "energy_above_hull_meV_per_atom": 0, "cohesive_energy_eV_per_atom": 3.05, "band_gap_eV": 0.0, "states_at_fermi_level_per_eV_per_atom": 0.39, "unenhanced_sommerfeld_coefficient_mJ_per_K2_per_mol_of_atoms": 0.93, "density_g_per_cm3": 7.2, "volume_Å3_per_atom": 17.27, "magnetic_order": "none", "dimensions_of_bonding": 3, "is_polar": false, "nearest_neighbours_Å": {"Pd–Zn": 2.61, "Ca–Pd": 3.08}, "neighbours": {"Ca": "6 Pd at 3.08 Å and 12 Zn at 3.40 Å", "Pd": "6 Zn at 2.61 Å, 3 Ca at 3.08 Å and 3 Pd at 3.08 Å", "Zn": "4 Pd at 2.61 Å, 4 Zn at 2.67 Å and 4 Ca at 3.40 Å [icosahedron]"}, "lowest_mixture_of_other_formulas": [{"formula": "CaPd2Zn4", "space_group": "P4_2/mnm", "share_of_atoms": 0.583, "formation_energy_eV_per_atom": -0.514, "structure_is_from": "Alexandria"}, {"formula": "Ca2Pd5Zn5", "space_group": "Pmmm", "share_of_atoms": 0.333, "formation_energy_eV_per_atom": -0.625, "structure_is_from": "Alexandria"}, {"formula": "CaPdZn", "space_group": "Pnma", "share_of_atoms": 0.083, "formation_energy_eV_per_atom": -0.642, "structure_is_from": "the Materials Project"}], "energy_above_that_mixture_meV_per_atom": -38}, "structure": {"cell": {"a": 5.334, "c": 4.207}, "sites": [["Ca", "1a", 0, 0, 0], ["Pd", "2c", "1/3", "2/3", 0], ["Zn", "3g", 0.5, 0, 0.5]], "relaxed_in": "r²SCAN", "before_relaxation": {"source": "a calculated one from the Open Quantum Materials Database", "space_group": "P6/mmm", "cell": {"a": 5.394, "c": 4.246}, "sites": [["Ca", "1a", 0, 0, 0], ["Pd", "2c", "1/3", "2/3", 0], ["Zn", "3g", 0.5, 0, 0.5]]}}, "notes_on_the_results": {"notes": ["The formation energy is relative to fcc Ca, fcc Pd (ferromagnetic in r²SCAN, unlike the real metal; the moments lower it by about 10 meV per atom) and hcp Zn.", "Another structure of this formula, one built by analogy with a form of CaNi₂Zn₃, in space group P6/mmm too, lies 3 meV per atom above the crystal, which counts as a tie, and its volume is about 2% larger.", "No lower state came from starting with parallel spins."]}, "run_times": {"relaxation_and_ground_state": ["The learned potential PET-MAD, first guess at the structure, which DFT may not use (6 atoms): 20 s on 4 vCPUs (AMD EPYC).", "r²SCAN single point, 5 runs (6 atoms): from 6 s (441 k-points, light settings) to 13 s (441 k-points, spin-polarised, light settings) on 4 vCPUs (AMD EPYC), summing to 47 s.", "r²SCAN relaxation (6 atoms, 441 k-points, 5 steps): 17 s on 4 vCPUs (AMD EPYC).", "r²SCAN single point with band energies (6 atoms, 640 k-points, bands at 171 k-points): 17 s on 4 vCPUs (AMD EPYC).", "Together these used 6.7 vCPU-minutes."]}}